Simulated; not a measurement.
{"formula": "CsNiPO4·6H2O", "space_group": "F-43m", "property": "effective masses", "method": {"name": "r²SCAN+U without spin–orbit coupling or phonons, as the bare bands' conductivity masses, averaged over each edge's carriers at 300 K", "program": "The DFT code and BoltzTraP2 26.3.1"}, "notes": ["The distance to the next band is the least at one k-point, among the states within 0.1 eV of the edge.", "A density-of-states mass is that of one band with both spins which would hold as many carriers.", "The moments are held in their order, which a real crystal may have lost at 300 K. Another order, even of nearly the same energy, can halve or double a heavy mass.", "These masses can depend strongly on the U, and with the same U two codes differed by a quarter in one of our tests. Real carriers in such a crystal may hop as small polarons, which are left out.", "The remaining notes are on the crystal's structure and ground state.", "In our tests on oxides of divalent Mn or Ni, the gap in r²SCAN with a U was mostly too narrow, by up to 1.8 eV.", "r²SCAN+U can choose the wrong magnetic order, or give one to a crystal that really has none."], "caution": "Some of these results are doubtful; see the notes after them.", "values": {"electron_mass_mₑ": 6.6, "electron_density_of_states_mass_mₑ": 6.0, "effective_density_of_conduction_states_at_300_K_per_cm3": 3.7e+20, "conduction_bottom_at": "X", "distance_to_the_next_conduction_band_of_its_spin_eV": 0.06, "distance_to_the_conduction_bottom_of_the_other_spin_eV": 0.17, "hole_mass_mₑ": 16, "hole_density_of_states_mass_mₑ": 14, "effective_density_of_valence_states_at_300_K_per_cm3": 1.4e+21, "valence_top_at": "W", "distance_to_the_next_valence_band_of_its_spin_eV": 0.04, "distance_to_the_valence_top_of_the_other_spin_eV": 0.1}, "structure": {"cell": {"a": 9.995}, "sites": [["Cs", "4a", 0, 0, 0], ["Ni", "4c", 0.25, 0.25, 0.25], ["H", "48h", 0.1917, 0.1917, 0.5103], ["P", "4b", 0.5, 0.5, 0.5], ["O", "16e", 0.5893, 0.5893, 0.5893], ["O", "24g", 0.0446, 0.25, 0.25]], "relaxed_in": "r²SCAN+U (U = 2.4 eV on Ni)", "starting_structure": "a calculated one from the Materials Cloud three-dimensional crystals database, as copied in the data set Massive Atomic Diversity"}, "ground_state": {"method": "r²SCAN+U", "program": "dft", "energy_above_hull_meV_per_atom": 0, "magnetic_order": "ferromagnetic", "kind_of_order_is_decided_in_this_method": false}, "notes_on_the_results": {"notes": ["HSE06 puts the conduction bottom at Γ, so the electrons' masses may differ from these.", "The remaining notes are on the crystal's structure and ground state.", "The magnetic order is undecided, since the lowest states are too close to rank with confidence. The spins lie 7.1 Å or more apart and hardly couple, so they would be paramagnetic at all but the lowest temperatures.", "The gap depends on the order: in r²SCAN+U and on the same k-points, another state, with opposed spins and no net moment, has a gap that is 0.05 eV wider."], "on_the_method": {"known_error": "We have no test on magnets or on bands as narrow as its electrons' and holes', whose masses depend strongly on the functional and the U, and whose real carriers often hop as small polarons."}}, "run_times": {"this_property": ["r²SCAN+U single point with band energies, 5 runs (25 atoms, 6×6×6 k-mesh, spin-polarised): from 12 s (bands at 16 k-points) to 97 s (bands at 320 k-points) on 16 vCPUs (AMD EPYC), summing to 3.9 min.", "BoltzTraP2, band interpolation and Boltzmann transport (25 atoms, 13 bands, 90 irreducible k-points): 9 s on 4 vCPUs (Intel Xeon).", "Together these used 63 vCPU-minutes."]}}